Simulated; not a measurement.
{"formula": "Cs2PtCl4", "space_group": "P4/mmm", "property": "Seebeck coefficient against doping and temperature", "of": {"carriers": "holes"}, "method": {"name": "Boltzmann equation at a constant relaxation time, on HSE06's bands with spin–orbit coupling, as our own script fitted them to its levels and r²SCAN's", "program": "The DFT code and BoltzTraP2 26.3.1", "known_error": "In our only tests with gaps over 1 eV in r²SCAN, on three oxides and TiCoSb, whose gaps reach 2.2 eV, it fell short of all 14 measured coefficients, typically by a third."}, "notes": ["BoltzTraP2 interpolated the bands from 83 k-points that symmetry leaves distinct, and misses further points near the edges by about 1 meV.", "Each mass is that of one parabolic band with as many holes and the same conductivity or Seebeck coefficient.", "The values without an axis are for grains of all orientations side by side.", "While one sign of carrier conducts, the coefficient depends on how the relaxation time changes with energy, and not on its length. The second set of values has scattering in proportion to the density of states, which in doped crystals missed measurements by more, nearly always falling short, and sometimes had the wrong sign.", "Doping only moves the Fermi level in the static crystal's bands, which is crude at 10²¹ per cm³. Phonon drag and polarons are left out, and whether the crystal can be so doped or so heated isn't calculated.", "The remaining notes are on the crystal's structure and ground state.", "In our tests on compounds of Rh, Ir, Pd, Pt or Au with oxygen or a halogen, the gap in r²SCAN+rVV10 was typically 30 to 50% narrower than HSE06's, which may itself be too wide.", "With spin–orbit coupling a gap in r²SCAN+rVV10 is usually too narrow, so it needn't be nearer the real one than the gap without."], "caution": "Some of these results are doubtful; see the notes after them.", "structure": {"cell": {"a": 7.274, "c": 4.703}, "sites": [["Cs", "2e", 0, 0.5, 0.5], ["Pt", "1a", 0, 0, 0], ["Cl", "4j", 0.2251, 0.2251, 0]], "relaxed_in": "r²SCAN+rVV10", "starting_structure": "a calculated one from the Materials Project"}, "values": {"net_doping_per_cm3": [1e+18, 1e+19, 1e+20, 1e+21], "seebeck_coefficient_microvolt_per_K": {"300 K": [656, 458, 264, 98], "600 K": [758, 560, 362, 173], "900 K": [799, 601, 402, 206]}, "seebeck_coefficient_with_scattering_by_density_of_states_microvolt_per_K": {"300 K": [585, 387, 194, 25], "600 K": [700, 502, 305, 120], "900 K": [759, 560, 363, 171]}, "seebeck_coefficient_by_axis_microvolt_per_K": {"a": {"300 K": [650, 452, 257, 84], "600 K": [731, 533, 335, 138], "900 K": [764, 566, 367, 166]}, "c": {"300 K": [670, 472, 280, 128], "600 K": [800, 602, 405, 220], "900 K": [838, 640, 442, 245]}}, "conductivity_over_relaxation_time_1e18_per_ohm_m_s": {"300 K": [0.0045, 0.045, 0.43, 2.7], "600 K": [0.0019, 0.019, 0.19, 1.5], "900 K": [0.0012, 0.012, 0.12, 1.1]}, "conductivity_over_relaxation_time_by_axis_1e18_per_ohm_m_s": {"a": {"300 K": [0.0047, 0.047, 0.44, 2.7], "600 K": [0.0018, 0.018, 0.17, 1.3], "900 K": [0.00098, 0.0098, 0.096, 0.8]}, "c": {"300 K": [0.0042, 0.042, 0.4, 2.7], "600 K": [0.0023, 0.023, 0.22, 2.0], "900 K": [0.0018, 0.018, 0.17, 1.6]}}, "fermi_level_below_the_valence_band_top_eV": {"300 K": [-0.14, -0.08, -0.02, 0.06], "600 K": [-0.36, -0.24, -0.12, 0.01], "900 K": [-0.6, -0.42, -0.24, -0.05]}, "conductivity_mass_in_electron_masses": {"300 K": [6.2, 6.2, 6.6, 11], "600 K": [15, 15, 15, 18], "900 K": [23, 23, 23, 26]}, "seebeck_mass_in_electron_masses": {"300 K": [3.5, 3.5, 3.5, 3.5], "600 K": [3.9, 3.9, 3.9, 3.8], "900 K": [3.6, 3.6, 3.5, 3.4]}, "highest_power_factor_over_relaxation_time_1e10_W_per_m_K2_s": {"300 K": 3.6, "600 K": 4.6, "900 K": 4.6}, "doping_at_that_power_factor_per_cm3": {"300 K": 3e+20, "600 K": 8e+20, "900 K": 1e+21}, "seebeck_coefficient_at_that_power_factor_microvolt_per_K": {"300 K": 178, "600 K": 191, "900 K": 206}, "gap_of_these_bands_eV": 3.32}, "ground_state": {"method": "r²SCAN+rVV10", "program": "dft", "energy_above_hull_meV_per_atom": 45, "magnetic_order": "none"}, "notes_on_the_results": {"notes": ["The holes are so heavy that they may hop rather than move in bands, which the calculation assumes.", "The bands are r²SCAN's, corrected by a fit to HSE06's own levels at 41 k-points. Near the edges the fit misses a point that is left out of it by about 1 meV, on average.", "The bands have a gap of 3.32 eV, against a gap of 2.08 eV in r²SCAN with spin–orbit coupling.", "Within 0.3 eV of their top, the valence bands have maxima at M (one valley) and at Z (one valley, shared by 2 bands, 0.12 eV lower). Valleys with a barrier of under 15 meV between them count as one.", "The highest power factor is sought among the dopings of 10¹⁷ to 10²¹ per cm³ that give the coefficient the carriers' own sign, and leave the Fermi level within 0.5 eV of the gap. At 900 K it is still rising at one of those limits.", "The remaining notes are on the crystal's structure and ground state.", "The crystal's relaxation began in space group Cmcm with 14 atoms in the primitive cell, and ended within 0.03 Å of the higher symmetry of space group P4/mmm."]}, "run_times": {"this_property": ["r²SCAN single point, 2 runs (7 atoms): 8 s (48 k-points) and 9 s (144 k-points) on 4 vCPUs (AMD EPYC).", "r²SCAN single point with band energies, 2 runs (7 atoms, 48 k-points): 6 s (bands at 3 k-points) and 10 s (bands at 33 k-points) on 4 vCPUs (AMD EPYC).", "r²SCAN+SOC single point with band energies, 3 runs (7 atoms, 48 k-points): from 17 s (bands at 65 k-points) to 21 s (bands at 20 k-points) on 16 vCPUs (Intel Xeon), summing to 59 s.", "r²SCAN+SOC single point with band energies (7 atoms, 48 k-points, bands at 9 k-points): 27 s on 4 vCPUs (Intel Xeon).", "Gaussian-process model of a hybrid's correction to the bands, 3 runs: 1 s each on 4 vCPUs (AMD EPYC), summing to 3 s.", "HSE06+SOC single point with band energies, 2 runs (7 atoms, 36 k-points, light settings): 90 s (bands at 18 k-points) and 97 s (bands at 14 k-points) on 16 vCPUs (Intel Xeon).", "BoltzTraP2, band interpolation and Boltzmann transport (7 atoms, 5 bands, 83 irreducible k-points): 3 s on 4 vCPUs (AMD EPYC).", "BoltzTraP2, band interpolation and search for valleys (7 atoms, 5 bands, 83 irreducible k-points): 2 s on 4 vCPUs (AMD EPYC).", "Together these used 70 vCPU-minutes."]}}